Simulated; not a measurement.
{"formula": "YbP", "space_group": "Fm-3m", "property": "the elastic constants, and the bulk, shear and Young's moduli", "method": {"name": "small strains, starting from the crystal as relaxed in vdW-DF-cx", "program": "VASP 6.6.1", "run_in": "vdW-DF-cx", "as_run": ["VASP strained the relaxed crystal, in vdW-DF-cx."], "in_general": "The cell is strained slightly along each independent direction, its atoms are relaxed, and the elastic constants are read from the stresses, in the ground state's own method and magnetic order. The moduli are Hill's means for a dense polycrystal at 0 K. They say how a perfect crystal gives at first, and nothing of when it yields or breaks. Our DFT code, VASP or ABINIT gives the forces and stresses, and our own scripts fit the constants to them. Outside our DFT code they also relax the atoms, and they correct VASP's stress for its cutoff."}, "notes": ["VASP strained the relaxed crystal, in vdW-DF-cx."], "caution": "Some of these results are doubtful; see the notes after them.", "structure": {"cell": {"a": 5.543}, "sites": [["Yb", "4a", 0, 0, 0], ["P", "4b", 0.5, 0.5, 0.5]], "relaxed_in": "vdW-DF-cx", "starting_structure": "a calculated one from the Materials Project"}, "values": {"bulk_modulus_in_GPa": 72, "shear_modulus_in_GPa": 43, "Young's_modulus_in_GPa": 108}, "notes_on_the_results": {"notes": ["Elastic constants in GPa (atoms relaxed under strains of about 2%): C₁₁ = 189, C₁₂ = 13.1, C₄₄ = 25.5.", "A polycrystal, by Hill's mean: bulk modulus 71.8 GPa, shear modulus 43.0 GPa, Young's modulus 108 GPa, Poisson's ratio 0.25. The crystal is so anisotropic that the mean is only a rough guide, since Reuss's and Voigt's bounds put the shear modulus between 35.6 and 50.5 GPa."]}, "run_times": {"this_calculation": ["The learned potential PET-OMat, finite-difference Hessian to precondition DFT's relaxation, 2 runs (2 atoms): 1 s each on 4 vCPUs (AMD EPYC).", "VASP, vdW-DF-cx relaxation in a fixed cell for the elastic constants, 2 runs (2 atoms, 21×21×21 k-mesh, 1 step): 2.5 to 3.5 min each on 16 vCPUs (AMD EPYC).", "Together these used 96 vCPU-minutes."]}}